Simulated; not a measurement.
{"formula": "Ba6PtSb2", "space_group": "P-62m", "property": "relaxed structure and formation energy", "method": {"name": "r²SCAN+rVV10", "program": "dft", "known_error": "On compounds with a large volume per atom in our tests, it missed measured formation enthalpies by 0.06 eV per atom and volumes by 1.7% on average. Its competing phases and elements may have used any of our builds. Put on one zero, their energies agreed within 0.13 meV per atom in nine of ten, but about one magnetic run in fifty ended in another state."}, "notes": ["A learned potential took the relaxation's first steps, and DFT finished it. No distortion of lower symmetry was looked for, except any that an order of spins or orbitals brings, so the crystal may be unstable against one.", "The values with spin–orbit coupling rest on a further run, with no atom moved and the spins started along c. All the others leave it out.", "The hull is built from a list of measured and predicted phases of these elements, in the same method. Most of those were relaxed by a learned potential and then loosely by DFT, which in a few left the potential's cell as it was.", "In our tests the cohesive energies of 22 transition metals missed by 0.4 eV per atom on average, and a compound carries its elements' errors in proportion.", "The states at the Fermi level are averaged over about 0.1 eV.", "A label such as Ba1 counts that element's sites, in the structure's order.", "The formation energy is relative to bcc Ba, fcc Pt and rhombohedral Sb.", "Our list of phases has no other structure of this formula, so none was compared."], "caution": "Some of these results are doubtful; see the notes after them.", "values": {"formation_energy_eV_per_atom": -0.887, "energy_above_hull_meV_per_atom": 94, "cohesive_energy_eV_per_atom": 3.67, "band_gap_eV": 0.0, "states_at_fermi_level_per_eV_per_atom": 0.89, "unenhanced_sommerfeld_coefficient_mJ_per_K2_per_mol_of_atoms": 2.09, "density_g_per_cm3": 5.98, "volume_Å3_per_atom": 38.96, "magnetic_order": "ferromagnetic", "kind_of_order_is_decided_in_this_method": false, "net_moment_μB_per_formula_unit": 0.96, "formation_energy_with_spin_orbit_eV_per_atom": -0.88, "band_gap_with_spin_orbit_eV": 0.0, "states_at_fermi_level_with_spin_orbit_per_eV_per_atom": 0.87, "dimensions_of_bonding": 3, "is_polar": false, "nearest_neighbours_Å": {"Ba–Pt": 3.3, "Ba–Sb": 3.51}, "neighbours": {"Ba1": "4 Sb at 3.67 Å, 1 Pt at 3.78 Å and 6 Ba (2 at 3.96 and 4 at 4.11 Å)", "Ba2": "2 Pt at 3.30 Å, 2 Sb at 3.51 Å and 8 Ba (2 at 3.79, 2 at 3.96 and 4 at 4.11 Å)", "Pt": "9 Ba (6 at 3.30 and 3 at 3.78 Å)", "Sb": "9 Ba (3 at 3.51 and 6 at 3.67 Å) [tricapped trigonal prism]"}, "lowest_mixture_of_other_formulas": [{"formula": "Ba5Sb3", "space_group": "P6_3/mcm", "share_of_atoms": 0.593, "formation_energy_eV_per_atom": -1.262, "structure_is_from": "the Materials Project"}, {"formula": "Ba3Pt", "space_group": "R-3", "share_of_atoms": 0.296, "formation_energy_eV_per_atom": -0.534, "structure_is_from": "our own calculations"}, {"formula": "Ba2Pt", "space_group": "R-3m", "share_of_atoms": 0.111, "formation_energy_eV_per_atom": -0.668, "structure_is_from": "Alexandria"}], "energy_above_that_mixture_meV_per_atom": 94}, "structure": {"cell": {"a": 9.053, "c": 4.94}, "sites": [["Ba", "3f", 0.4171, 0, 0], ["Ba", "3g", 0.7584, 0, 0.5], ["Pt", "1a", 0, 0, 0], ["Sb", "2d", "1/3", "2/3", 0.5]], "relaxed_in": "r²SCAN+rVV10", "before_relaxation": {"source": "a calculated one from the Alexandria database", "space_group": "P-62m", "cell": {"a": 9.23, "c": 4.999}, "sites": [["Ba", "3f", 0.4118, 0, 0], ["Ba", "3g", 0.7532, 0, 0.5], ["Pt", "1a", 0, 0, 0], ["Sb", "2d", "1/3", "2/3", 0.5]]}}, "notes_on_the_results": {"notes": ["The magnetic order is undecided, since the lowest states are too close to rank with confidence. DFT often gives a metal weak moments that the real one lacks, so this one's may not be real."]}, "run_times": {"relaxation_and_ground_state": ["The learned potential PET-MAD, first guess at the structure, which DFT may not use (9 atoms): 10 s on 4 vCPUs (AMD EPYC).", "r²SCAN+rVV10 single point, 5 runs (9 atoms): from 11 s (45 k-points, spin-polarised) to 79 s (128 k-points, spin-polarised, light settings) on 4 vCPUs, summing to 4.0 min.", "r²SCAN+rVV10 single point, 5 runs (spin-polarised, light settings): from 25 s (9 atoms, 112 k-points) to 2.4 min (18 atoms, 4×4×4 k-mesh) on 16 vCPUs (Intel Xeon), summing to 5.9 min.", "r²SCAN+rVV10 relaxation, 5 runs (9 atoms): from 19 s (128 k-points, 5 steps) to 38 s (128 k-points, spin-polarised, 5 steps) on 16 vCPUs (Intel Xeon), summing to 2.3 min.", "r²SCAN+rVV10 single point with band energies (9 atoms, 360 k-points, bands at 88 k-points, spin-polarised): 66 s on 16 vCPUs (Intel Xeon).", "r²SCAN+rVV10 single point with density of states (9 atoms, 96 k-points, 768-point k-mesh for the density of states, spin-polarised): 41 s on 16 vCPUs (Intel Xeon).", "r²SCAN+rVV10+SOC single point with density of states (9 atoms, 96 k-points, 768-point k-mesh for the density of states): 3.6 min on 16 vCPUs (Intel Xeon).", "Together these used 3.9 vCPU-hours."]}}